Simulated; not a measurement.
{"formula": "RbTcO3", "space_group": "P-1", "property": "magnetic ordering temperature, exchange couplings and magnons", "method": {"name": "r²SCAN linear response, with a classical Monte Carlo", "program": "The DFT code and UppASD 6.0.2", "known_error": "On insulators it came within a fifth of the measured ordering temperature for 10 of 16 in our first test, but within a quarter for only 3 of 11 in a second, where it gave 0.5 to 5 times the measured one."}, "notes": ["The spins are turned slightly, with all the electrons free to relax, and the energy is mapped on E = −Σ J e·e over pairs of unit vectors, so a positive J favours parallel spins.", "The response is on a k-mesh of 120 points, with 112 empty bands and a smearing of 0.05 eV.", "The Curie–Weiss temperature is much rougher than an ordering temperature, and can have the wrong sign where couplings compete.", "A coupling's neighbours are the number of such pairs that an atom of its first site has, on average.", "With the same couplings, quantum spins S would have mean-field and Curie–Weiss temperatures (S + 1)/S times as large as these classical ones.", "An element's sites are numbered as they come in the structure.", "The remaining notes are on the crystal's structure and ground state.", "r²SCAN can choose the wrong magnetic order, or give one to a crystal that really has none."], "caution": "Some of these results are doubtful; see the notes after them.", "values": {"neel_temperature_K": null, "mean_field_temperature_K": null, "curie_weiss_temperature_K": -487, "model_keeps_the_order": true, "magnon_bandwidth_meV": null, "mean_spins_with_what_they_induce_μB": {"Tc": 0.46}, "chief_couplings": [{"pair": "Tc–Tc", "distance_Å": 2.43, "neighbours": 1, "spins": "opposed", "J_meV": -127.9}, {"pair": "Tc–Tc", "distance_Å": 3.03, "neighbours": 1, "spins": "opposed", "J_meV": 1.0}, {"pair": "Tc–Tc", "distance_Å": 5.12, "neighbours": 2, "spins": "parallel", "J_meV": 1.2}, {"pair": "Tc–Tc", "distance_Å": 7.43, "neighbours": 1, "spins": "opposed", "J_meV": -1.3}, {"pair": "Tc–Tc", "distance_Å": 7.43, "neighbours": 1, "spins": "opposed", "J_meV": 0.0}, {"pair": "Tc–Tc", "distance_Å": 7.82, "neighbours": 2, "spins": "parallel", "J_meV": 0.02}]}, "structure": {"cell": {"a": 5.121, "b": 6.24, "c": 6.718, "alpha": 114.88, "beta": 98.5, "gamma": 91.96}, "sites": [["Rb", "2i", 0.2455, 0.321, 0.1751], ["Tc", "2i", 0.2284, 0.9717, 0.5547], ["O", "2i", 0.01, 0.778, 0.2889], ["O", "2i", 0.2555, 0.8816, 0.7706], ["O", "2i", 0.4636, 0.2142, 0.5689]], "relaxed_in": "r²SCAN", "starting_structure": "a calculated one from the Alexandria database"}, "ground_state": {"method": "r²SCAN", "program": "dft", "energy_above_hull_meV_per_atom": 8, "magnetic_order": "antiferromagnetic"}, "notes_on_the_results": {"notes": ["With all its spins parallel, the crystal lies 35 meV per spin above this order in r²SCAN, which is far less than in the model. So its spins don't follow the model, and none of these values can be relied on.", "In this calculation it is an insulator. The moment on O2 (0.11 μB) counts as induced, and not as a spin.", "All of one atom's couplings add up to: Tc +131 meV. In such a sum each counts as positive where it favours this order. The model fades them out between 7 and 14 Å, and each sum is of the faded ones, though the chief couplings are given whole. In the model, parallel spins lie 128 meV per spin above this order, with the structure held.", "This order isn't quite stable in the model, but cooling it in UppASD finds nothing that is lower by a thousandth of its energy.", "In a classical Monte Carlo (UppASD) it is disordered even at a twenty-fifth of the 507 K of mean field, so no ordering temperature or magnons are given. Its couplings of over a twentieth of the strongest join the spins only into small groups.", "The remaining notes are on the crystal's structure and ground state.", "Learned potentials relaxed some other structures of this formula and put them higher, and DFT didn't calculate them, so one may still be lower.", "Without a U, the gap in r²SCAN of a compound with moments on an open d shell can be several times too narrow."]}, "run_times": {"this_property": ["r²SCAN single point (10 atoms, 96 k-points, spin-polarised, light settings): 4 s on 16 vCPUs (AMD EPYC).", "r²SCAN single point with exchange couplings (10 atoms, 120 k-points, spin-polarised): 4.2 min on 16 vCPUs (Intel Xeon).", "UppASD, classical Heisenberg Monte Carlo temperature scan with the model's ground state and spin waves (2 spins and 125 couplings per cell, supercells of some thousands of spins): 12 s on 16 vCPUs (AMD EPYC).", "Together these used 71 vCPU-minutes."]}}